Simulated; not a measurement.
{"formula": "C18H18Cl2N2", "space_group": "P2_1/c", "property": "spin–orbit splittings at the band edges", "method": {"name": "r²SCAN with spin–orbit coupling", "program": "dft", "known_error": "In our tests on 11 semiconductors with no atom heavier than tellurium, r²SCAN's split-off energies were typically 5% under the measured ones (in Carrier and Wei, arXiv:cond-mat/0403409), while its gaps are usually too narrow, and its spin splittings have had only one test against measurement (Sakano et al., arXiv:1205.3005)."}, "notes": ["The bands, and so the gap, were made self-consistent with spin–orbit coupling, with no atom moved.", "The crystal has an inversion, which with time reversal keeps every level twofold, so no band's spins are split.", "Coordinates of k are in the reciprocal axes of the conventional cell.", "The remaining notes are on the crystal's structure and ground state.", "In a crystal of molecules, the gap in r²SCAN+rVV10 was typically 35 to 45% narrower than by G₀W₀ in our tests."], "values": {"r²SCAN_gap_without_the_coupling_eV": 2.58, "r²SCAN_gap_with_the_coupling_eV": 2.58, "valence_top_at": "zone-boundary point k = (0.5, 0, 0)", "conduction_bottom_at": "near k = (0.5, 0.42, 0)", "valence_spin_splitting_meV": 0, "valence_spin_splitting_coefficient_α_eV_Å": 0, "conduction_spin_splitting_meV": 0, "conduction_spin_splitting_coefficient_α_eV_Å": 0}, "structure": {"cell": {"a": 7.589, "b": 7.131, "c": 15.94, "beta": 114.91}, "sites": [["C", "4e", 0.0156, 0.0796, 0.0326], ["C", "4e", 0.1159, 0.7453, 0.5025], ["C", "4e", 0.1803, 0.5352, 0.7927], ["C", "4e", 0.2115, 0.1985, 0.1805], ["C", "4e", 0.2336, 0.1539, 0.2706], ["C", "4e", 0.2684, 0.1253, 0.6617], ["C", "4e", 0.3063, 0.205, 0.8369], ["C", "4e", 0.3421, -0.0096, 0.7304], ["C", "4e", 0.3607, 0.0289, 0.8192], ["H", "4e", 0.0483, 0.528, 0.8043], ["H", "4e", 0.1017, 0.6587, 0.947], ["H", "4e", 0.0813, 0.6802, 0.0536], ["H", "4e", 0.1534, 0.6318, 0.7357], ["H", "4e", 0.266, 0.6981, 0.5386], ["H", "4e", 0.2559, 0.0966, 0.5927], ["H", "4e", 0.2956, 0.5909, 0.8558], ["H", "4e", 0.3842, 0.6459, 0.2149], ["H", "4e", 0.4177, 0.574, 0.374], ["N", "4e", 0.1519, 0.0578, 0.1139], ["Cl", "4e", 0.3311, 0.249, 0.4491]], "relaxed_in": "r²SCAN+rVV10", "starting_structure": "a measured one from the Crystallography Open Database"}, "ground_state": {"method": "r²SCAN+rVV10", "program": "dft", "energy_above_hull_meV_per_atom": 238, "magnetic_order": "none"}, "notes_on_the_results": {"notes": ["Without the coupling, neither edge is a threefold level that lies clear of the other bands, so no split-off energy is given.", "The remaining notes are on the crystal's structure and ground state.", "Its volume ends 9% smaller than in the measured structure from which it began. The calculation leaves out thermal and zero-point expansion."]}, "run_times": {"this_property": ["r²SCAN single point, 2 runs (80 atoms): 15 s (12 k-points) and 29 s (48 k-points) on 16 vCPUs (Intel Xeon).", "r²SCAN single point with band energies, 3 runs (80 atoms, 12 k-points): from 14 s (bands at 9 k-points) to 24 s (bands at 27 k-points) on 16 vCPUs (Intel Xeon), summing to 55 s.", "r²SCAN+SOC single point with band energies (80 atoms, 12 k-points, with a search for the band edges over many further k-points): 14 s on 16 vCPUs (AMD EPYC).", "Together these used 30 vCPU-minutes."]}}